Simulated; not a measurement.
{"formula": "AlTi3S6", "space_group": "C2/c", "property": "band gap", "method": {"name": "HSE06, without phonons or spin–orbit coupling", "program": "dft", "known_error": "In our tests on 44 magnetic insulators of 3d metals, HSE06 missed the measured gap, mostly an edge of absorption, by 0.7 eV on average, and was usually too wide."}, "notes": ["Whether the gap is direct is judged in the zone of the magnetic cell, which is twice as large as the crystal's primitive cell and folds its bands.", "HSE06 can hold up moments and open a false gap in a compound that is really a metal, as many with one d electron or a mixed valence are.", "The remaining notes are on the crystal's structure and ground state.", "r²SCAN can give a metal moments that are too large, or that the real one lacks, and can choose the wrong order."], "caution": "Some of these results are doubtful; see the notes after them.", "values": {"band_gap_eV": 1.03, "gap_type": "indirect", "least_direct_gap_eV": 1.25, "sizes_of_the_largest_moments_within_atomic_spheres_μB": {"Ti": 0.75}}, "structure": {"cell": {"a": 5.957, "b": 10.397, "c": 11.57, "beta": 90.42}, "sites": [["Al", "4e", 0, 0.3264, 0.25], ["Ti", "4a", 0, 0, 0], ["Ti", "8f", 0.0002, 0.3467, 0.5103], ["S", "8f", 0.1606, 0.1703, 0.1237], ["S", "8f", 0.169, 0.4929, 0.1305], ["S", "8f", 0.1778, 0.1675, 0.6225]], "relaxed_in": "r²SCAN", "starting_structure": "a calculated one from the Open Quantum Materials Database"}, "ground_state": {"method": "r²SCAN", "program": "dft", "energy_above_hull_meV_per_atom": 59, "band_gap_eV": 0.0, "magnetic_order": "antiferromagnetic"}, "notes_on_the_results": {"notes": ["HSE06's state is the lower of two that were found with the d or f orbitals filled differently, by 11 meV per atom.", "The structure was relaxed as a metal's, since r²SCAN leaves it no gap.", "The remaining notes are on the crystal's structure and ground state.", "The crystal's relaxation began in space group P-31c with 20 atoms in the primitive cell, and didn't keep that symmetry.", "Against the structure on which the magnetic orders were first compared, the lowest one's relaxation shifts atoms by up to 0.14 Å.", "The ground state's bands, in r²SCAN, touch or overlap only slightly, and that functional can close a real gap."]}, "run_times": {"this_property": ["HSE06 single point with band energies, 3 runs (40 atoms, 20 k-points, spin-polarised): from 3.1 min (bands at 7 k-points) to 4.0 min (bands at 8 k-points) on 32 vCPUs (Intel Xeon), summing to 10 min.", "PBEsol+U single point, 2 runs (40 atoms, 4 k-points, spin-polarised): 36 to 52 s each on 4 vCPUs (Intel Xeon).", "PBEsol+U search for the lowest filling of the orbitals (40 atoms, 4 k-points, spin-polarised, light settings): 11 min on 16 vCPUs (Intel Xeon).", "Together these used 8.5 vCPU-hours."]}}